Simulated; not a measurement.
{"formula": "La7Sn3N2", "space_group": "Cmmm", "property": "Mössbauer parameters", "of": {"nucleus": "119Sn"}, "method": {"name": "r²SCAN", "program": "dft", "known_error": "In our tests its isomer shifts missed 27 measured ones by 0.12 mm/s on average, and its splittings were typically a quarter off, and too large for tin(II)."}, "notes": ["The parameters are for atoms at rest. Velocities are for the γ ray of 23.87 keV. The splitting has the sign of eQVzz, for the excited level's tabulated quadrupole moment Q of −132 mb (Stone, IAEA, INDC(NDS)-0833, 2021). A site's number counts its element's sites in the structure's order.", "The isomer shift is against CaSnO₃ or SnO₂, from the density at the nucleus by a straight line that is fitted to the measured shifts of 27 sites. How well it ranks similar crystals hasn't been tested.", "Spin–orbit coupling is left out, which can move the gradients at and beside Sn. In our tests it moved some heavy elements' by next to nothing, and Bi's in Bi₂Se₃ by over half.", "Where the asymmetry is near 1, the signs and Vzz's axis say little."], "values": {"sites": {"Sn1": {"isomer_shift_mm_per_s": 1.78, "quadrupole_splitting_mm_per_s": -0.05, "Vzz_1e21_V_per_m2": 0.51, "asymmetry": 0.79, "Vzz_axis": "along a"}, "Sn2": {"isomer_shift_mm_per_s": 1.9, "quadrupole_splitting_mm_per_s": 0.36, "Vzz_1e21_V_per_m2": -3.79, "asymmetry": 0.96, "Vzz_axis": "along c"}}, "mean_isomer_shift_mm_per_s": 1.86}, "structure": {"cell": {"a": 5.158, "b": 25.805, "c": 4.977}, "sites": [["La", "2a", 0, 0, 0], ["La", "4i", 0, 0.201, 0], ["La", "4i", 0, 0.3988, 0], ["La", "4j", 0, 0.0958, 0.5], ["Sn", "2c", 0.5, 0, 0.5], ["Sn", "4j", 0, 0.31, 0.5], ["N", "4i", 0, 0.1034, 0]], "relaxed_in": "r²SCAN", "starting_structure": "a calculated one from the Alexandria database"}, "ground_state": {"method": "r²SCAN", "program": "dft", "energy_above_hull_meV_per_atom": 38, "magnetic_order": "none"}, "notes_on_the_results": {"notes": ["By Löwdin's projections, Sn1's valence shell holds 1.38 s and 3.12 p electrons, of which the p orbital along the axis of Vzz holds 1.03 electrons, and the two across it 1.04 each on average; Sn2's valence shell holds 1.43 s and 3.05 p electrons, of which the p orbital along the axis of Vzz holds 1.05 electrons, and the two across it 1.00 each on average. These counts move charge from anions to cations, so they compare only between sites with like neighbours, and to about 0.03 electron. In our tests an imbalance of under 0.2 electron followed the gradient poorly. In a few test crystals an s electron was worth about +3.6 mm/s of shift, and a p electron −0.4."]}, "run_times": {"this_property": ["r²SCAN single point with electric field gradients, 2 runs (12 atoms): 10 s (560 k-points) and 16 s (288 k-points) on 16 vCPUs (AMD EPYC).", "r²SCAN single point (12 atoms, 288 k-points): 21 s on 16 vCPUs (AMD EPYC).", "Together these used 13 vCPU-minutes."]}}